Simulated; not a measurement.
{"material": "amorphous C₆₆H₃₄ at 2.547 g/cm³", "family": "covalent amorphous films", "design": {"base": "C", "second": "H", "second_percent": 34, "third": null, "third_percent": 0, "fourth": null, "fourth_percent": 0, "packing": 95}, "nominal_atomic_percent": {"C": 66.0, "H": 34.0}, "method": "One cell of this glass, which learned potentials quenched from the melt and DFT then relaxed. One cell's values scatter about the glass's. Springs hindered gas molecules from forming while it was hot, and where there is Si they also hinder any O from bonding to C or H. The density is an input. So fast a quench leaves far more dangling bonds than a real film has, and the composition may really crystallise or unmix. VASP then calculated the cells in r²SCAN+rVV10 at one k-point, without spin. A cell counts as relaxed if no force is over 0.15 eV/Å. A learned potential proposes how the ions follow a strain or a field, and directions in which it slides are pinned. That can leave one cell's modulus a fifth too high. The moduli are Voigt's averages, an upper bound. Neighbours are counted within 0.4 Å of the sum of their covalent radii but not across four-membered rings, and their means are over the atoms other than hydrogen. The mean bond length averages each kind of bond's median, and leaves out bonds to hydrogen. The formation energy is from the elements' crystals and molecules, whose runs had their own cutoff and k-meshes, with no correction. The electrons' responses are plain r²SCAN's. The spectrum is of independent electrons on a finer mesh, with the empty bands raised by HSE06's shift. The index is at 633 nm, from ε∞ in a finite field, with that spectrum's dispersion. A defect's absorption can pull a cell's index below √ε∞.", "check_against_measurements": {"summary": "Against measurements on deposited films, at their measured densities, this method's mean error, and its root-mean-square error in a change, were: Young's modulus 15% high and 31% (9 cases, and 4 with no value); index 31% high and 76% (10 cases, and 7 with no value); dielectric constant κ 4% low and 23% (13 cases, and 1 with no value). Over amorphous materials of all sorts, they were 1% high and 2% for 50 bond lengths, and 1% high and 13% for 53 coordination numbers. The index did no better than predicting no change. No formation energy or thermal conductivity was compared.", "properties": {"Young's modulus": {"bar": "missed, with an error in a change of 31%, against a bar of 22% and 143% for predicting no change", "least_change_taken_as_resolved": "37%"}, "dielectric constant κ": {"bar": "missed, with an error in a change of 23%, against a bar of 15% and 40% for predicting no change", "least_change_taken_as_resolved": "27%"}, "mean bond length": {"bar": "missed, with an error in a change of 2.7% among films, against a bar of 2% and 22% for predicting no change", "least_change_taken_as_resolved": "4%"}, "mean coordination number": {"bar": "missed, with an error in a change of 13% (15% among films), against a bar of 10% and 69% for predicting no change", "least_change_taken_as_resolved": "17%"}}, "failed": {"refractive index": "an error in a change of 76%, against a bar of 3.5% and 18% for predicting no change"}}, "atoms_in_the_cell": {"C": 85, "H": 44}, "density_g_per_cm3": 2.547, "youngs_modulus_gpa": 421.937, "mean_coordination": 3.671, "mean_bond_length_angstrom": 1.491, "formation_energy_ev_per_atom": 0.319, "pressure_gpa": 22.587, "bulk_modulus_gpa": 271.256, "shear_modulus_gpa": 170.033, "hse06_gap_between_levels_at_gamma_ev": 0.804, "failures": ["It gave no response to a field. The electrons didn't reach self-consistency."], "structure_from_the_learned_potential": {"cubic_cell_side_angstrom": 8.856, "positions_angstrom": {"C": [[8.788, 4.72, 0.891], [7.477, 3.922, 0.995], [6.585, 3.771, 8.65], [8.295, 8.393, 5.332], [1.101, 6.064, 4.036], [4.313, 5.243, 3.677], [1.529, 5.774, 8.313], [8.525, 7.201, 6.172], [1.108, 3.849, 1.116], [4.913, 7.538, 7.973], [0.882, 4.542, 5.741], [7.941, 3.123, 4.944], [2.149, 0.549, 2.559], [2.78, 7.923, 0.701], [8.411, 7.443, 7.599], [2.53, 2.721, 6.003], [6.845, 1.741, 7.247], [2.268, 1.957, 4.728], [5.147, 4.403, 2.798], [6.319, 1.049, 3.272], [0.605, 0.447, 5.801], [6.242, 7.342, 2.811], [1.022, 0.344, 7.273], [5.161, 7.597, 0.591], [6.004, 3.418, 3.517], [4.823, 5.471, 4.966], [3.297, 2.247, 0.472], [8.473, 6.04, 1.652], [3.321, 7.511, 3.633], [4.678, 1.329, 5.173], [7.783, 6.346, 8.293], [3.492, 4.2, 7.788], [4.976, 0.081, 7.395], [3.685, 2.749, 7.996], [6.754, 8.714, 5.597], [0.35, 3.867, 4.517], [3.661, 1.791, 4.125], [1.995, 1.495, 0.341], [4.754, 3.843, 1.453], [8.156, 0.491, 1.088], [4.374, 6.509, 5.796], [6.178, 2.381, 8.382], [8.414, 7.972, 3.861], [6.629, 3.745, 4.643], [1.987, 6.565, 0.973], [3.08, 8.631, 5.689], [7.969, 5.682, 2.994], [0.816, 2.438, 0.702], [7.645, 2.79, 1.95], [8.635, 1.772, 1.603], [4.496, 5.108, 7.998], [5.634, 8.623, 3.235], [1.917, 0.392, 4.949], [3.081, 1.812, 7.03], [3.375, 6.098, 3.012], [0.708, 7.099, 1.694], [5.832, 0.539, 4.557], [5.942, 4.67, 5.544], [4.233, 8.497, 2.772], [0.89, 7.395, 3.352], [4.587, 6.413, 7.283], [1.836, 5.568, 5.225], [0.2, 5.132, 3.742], [6.502, 2.29, 2.755], [1.48, 3.01, 3.921], [1.483, 3.612, 6.712], [1.869, 0.197, 1.135], [1.973, 1.156, 7.767], [2.375, 4.258, 1.559], [6.363, 7.262, 1.32], [5.38, 4.652, 0.21], [7.416, 6.627, 0.818], [3.4, 3.4, 1.351], [0.492, 8.427, 0.85], [3.56, 0.96, 2.858], [1.989, 8.349, 3.606], [0.069, 5.325, 8.387], [0.375, 8.304, 8.19], [6.425, 0.338, 6.987], [2.155, 4.505, 7.732], [2.665, 5.652, 1.908], [3.962, 0.683, 6.406], [7.386, 6.904, 3.617], [3.638, 7.518, 5.129], [4.118, 8.018, 1.334]], "H": [[6.888, 4.613, 1.558], [2.133, 6.301, 5.948], [2.263, 3.734, 3.71], [7.613, 0.612, 0.17], [0.278, 1.469, 5.708], [5.516, 4.072, 6.362], [8.185, 3.333, 2.726], [1.509, 1.335, 2.833], [4.049, 1.556, 2.139], [6.951, 5.987, 7.698], [2.748, 5.057, 4.983], [6.99, 8.555, 7.661], [5.117, 2.246, 5.561], [6.619, 5.343, 6.063], [5.009, 2.539, 8.017], [5.445, 6.652, 3.04], [3.981, 2.78, 3.818], [2.921, 7.966, 8.48], [7.437, 0.104, 1.779], [6.617, 2.328, 6.38], [6.331, 7.708, 5.624], [0.692, 6.93, 6.012], [3.33, 3.42, 5.726], [7.029, 4.15, 7.74], [6.946, 6.585, 4.545], [5.322, 2.908, 1.445], [6.069, 1.751, 0.402], [5.789, 5.524, 0.658], [4.054, 1.493, 0.686], [0.161, 1.511, 2.573], [7.901, 6.373, 5.888], [0.706, 2.968, 7.123], [8.754, 4.547, 7.675], [7.94, 2.116, 4.546], [7.191, 4.97, 2.936], [0.219, 2.542, 8.645], [1.713, 6.592, 7.627], [7.931, 1.774, 7.373], [8.067, 3.043, 6.007], [1.195, 2.74, 2.936], [0.025, 5.03, 6.159], [8.2, 0.004, 3.282], [5.841, 5.181, 2.494], [4.846, 0.652, 8.299]]}}, "structure_relaxed_by_dft": {"cubic_cell_side_angstrom": 8.856, "positions_angstrom": {"C": [[8.769, 4.701, 0.944], [7.464, 3.904, 1.008], [6.579, 3.784, 8.656], [8.293, 8.402, 5.326], [1.117, 6.043, 3.984], [4.31, 5.241, 3.734], [1.58, 5.64, 8.372], [8.525, 7.193, 6.146], [1.068, 3.838, 1.295], [4.931, 7.605, 7.968], [0.885, 4.561, 5.714], [7.942, 3.129, 4.971], [2.15, 0.535, 2.555], [2.785, 7.908, 0.692], [8.462, 7.379, 7.584], [2.502, 2.715, 5.94], [6.898, 1.749, 7.254], [2.245, 1.921, 4.697], [5.13, 4.393, 2.833], [6.262, 1.072, 3.278], [0.594, 0.451, 5.802], [6.242, 7.342, 2.792], [0.997, 0.338, 7.28], [5.181, 7.654, 0.586], [6.013, 3.428, 3.546], [4.869, 5.504, 5.0], [3.225, 2.311, 0.494], [8.461, 6.03, 1.652], [3.331, 7.527, 3.669], [4.655, 1.361, 5.187], [7.838, 6.284, 8.279], [3.657, 4.294, 7.6], [4.983, 0.142, 7.402], [3.281, 2.994, 8.049], [6.752, 8.731, 5.593], [0.332, 3.869, 4.517], [3.644, 1.79, 4.1], [1.968, 1.489, 0.374], [4.743, 3.86, 1.46], [8.15, 0.465, 1.08], [4.43, 6.557, 5.805], [6.143, 2.39, 8.35], [8.413, 7.967, 3.852], [6.64, 3.758, 4.661], [2.001, 6.544, 0.988], [3.066, 8.658, 5.726], [7.955, 5.677, 2.991], [0.802, 2.435, 0.76], [7.618, 2.755, 1.939], [8.617, 1.742, 1.611], [4.581, 5.173, 7.952], [5.636, 8.613, 3.24], [1.902, 0.39, 4.949], [2.985, 1.882, 7.048], [3.395, 6.114, 3.075], [0.706, 7.085, 1.689], [5.789, 0.542, 4.568], [5.981, 4.686, 5.571], [4.233, 8.485, 2.774], [0.891, 7.386, 3.333], [4.663, 6.484, 7.271], [1.852, 5.559, 5.182], [0.196, 5.111, 3.705], [6.502, 2.294, 2.78], [1.43, 2.983, 3.925], [1.483, 3.606, 6.618], [1.866, 0.181, 1.136], [1.912, 1.181, 7.776], [2.342, 4.273, 1.671], [6.387, 7.294, 1.29], [5.392, 4.655, 0.215], [7.428, 6.618, 0.794], [3.374, 3.435, 1.389], [0.488, 8.407, 0.847], [3.563, 0.953, 2.829], [1.985, 8.348, 3.617], [0.111, 5.23, 8.423], [0.391, 8.266, 8.185], [6.443, 0.356, 6.993], [2.243, 4.311, 7.695], [2.673, 5.663, 1.968], [3.947, 0.756, 6.437], [7.377, 6.904, 3.612], [3.656, 7.558, 5.158], [4.117, 8.003, 1.339]], "H": [[6.875, 4.555, 1.597], [2.155, 6.301, 5.898], [2.222, 3.692, 3.697], [7.594, 0.582, 0.166], [0.264, 1.475, 5.712], [5.586, 4.071, 6.386], [8.147, 3.294, 2.731], [1.528, 1.346, 2.793], [4.049, 1.537, 2.088], [7.007, 5.926, 7.684], [2.753, 5.028, 4.92], [6.99, 8.556, 7.665], [5.121, 2.285, 5.528], [6.682, 5.345, 6.08], [5.135, 2.464, 7.978], [5.45, 6.642, 2.993], [3.948, 2.789, 3.795], [2.914, 7.952, 8.466], [7.441, 0.087, 1.787], [6.675, 2.322, 6.376], [6.336, 7.722, 5.622], [0.679, 6.899, 5.937], [3.317, 3.4, 5.666], [7.042, 4.16, 7.754], [6.923, 6.591, 4.539], [5.285, 2.918, 1.429], [6.121, 1.759, 0.384], [5.787, 5.527, 0.69], [4.085, 1.651, 0.526], [0.115, 1.466, 2.594], [7.872, 6.391, 5.851], [0.724, 2.952, 7.056], [8.783, 4.435, 7.727], [7.931, 2.113, 4.588], [7.176, 4.969, 2.953], [0.241, 2.613, 8.694], [1.791, 6.399, 7.623], [7.978, 1.763, 7.415], [8.078, 3.066, 6.035], [1.085, 2.73, 2.952], [0.051, 5.066, 6.17], [8.2, 0.003, 3.276], [5.81, 5.18, 2.514], [4.868, 0.713, 8.307]]}}, "run_times": ["melt and quenches on learned NEPs in LAMMPS, and an anneal on PET-MAD-S 1.6, 6 runs (129 to 130 atoms): 7,716 to 8,298 s each on 4 vCPUs (AMD EPYC).", "r²SCAN+rVV10 relaxation in VASP, 6 runs (129 to 130 atoms): 382 to 1,100 s each on 16 vCPUs (AMD EPYC).", "a step, with no result, 4 runs: 64 to 3,761 s each on 16 vCPUs (AMD EPYC).", "r²SCAN+rVV10 elastic constants in VASP, 6 runs (129 to 130 atoms): 673 to 1,061 s each on 16 vCPUs (AMD EPYC).", "HSE06 levels in VASP, 4 runs (129 to 130 atoms): 75 to 560 s each on 16 vCPUs (AMD EPYC).", "r²SCAN optical spectrum in VASP, 4 runs (129 to 130 atoms): 302 to 661 s each on 16 vCPUs (AMD EPYC, Intel Xeon)."]}